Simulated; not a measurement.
{"material": "amorphous SiO₂/largely crystalline HfO₂ with an oxide layer of 75% Na and 25% Dy", "family": "dipole layers between amorphous silica and largely crystalline hafnia", "design": {"dopant": "Na", "codopant": "Dy", "share": 25}, "added_cations_1e14_per_cm2": {"Dy": 1.81, "Na": 5.44}, "method": "Learned potentials made this structure. NEP89 quenched the two films, and PET-MAD relaxed them, and then, with every mass set to 25 u, melted the middle of the stack at 5000 K, held it at 3200 K for 4.5 ps, cooled it to 1400 K in 9 ps and then to 100 K, and relaxed it. r²SCAN in our DFT code at 500 eV (PAW, Γ point, dipole correction) then relaxed it for up to 12 steps, towards 0.12 eV/Å. Atoms tagged 0 stayed where the potentials put them, and those tagged 2 moved as one body. The undoped stacks' and crystalline oxides' values were calculated beforehand in our DFT code, with the same PAW files. A threshold shift is the vacuum step of a blank, which is the same stack with a layer of HfO₂, less this stack's. The learned potential is poor for open 4f shells, so it melted Y in place of Dy, and only the DFT relaxation tells the two apart. There Dy is trivalent, with its 4f electrons held in the core, so their levels are left out of the gap.", "check_against_measurements": "This method missed its check: for six elements, differences between mean shifts were 0.32 V off, where 0.25 was allowed and predicting no change gives 0.44. That supports a large change's direction, and not its size. The other quantities are unchecked. Measured with Dy alone, in other stacks: about −0.25 V from a 1 nm cap, of which an unknown share reached the interface (Van Elshocht et al., Journal of Vacuum Science and Technology B 27, 209, 2009). No measured shift was compared for Na.", "limits": "There is no silicon channel, gate metal or fixed charge, and the layer was put at the interface by hand. The potentials have no explicit long-range electrostatics. PET-MAD's energies favour large dipoles more than r²SCAN's do, so it probably exaggerates differences between layers. The slab's free faces can set its gap. The melt's height is fixed by an assumed volume for each oxide, which the added thickness mostly repeats.", "note": "This is one small glass. Its step scatters from glass to glass by 0.6 to 1.2 V, depending on the layer, so only the mean of many is a prediction. A state's shares are as our DFT code divides it among the atoms, and another division would give other shares.", "caution": "Some of these results are doubtful; see the notes after them.", "zero_of_the_shifts": "The blank only adds HfO₂ to HfO₂, which should shift nothing, yet its vacuum step lies 0.26 ± 0.05 V from that of the stack with no layer, for an unknown cause. So the zero of these shifts is unsure by about that much, and those from the blank were mostly more negative than the measured ones.", "threshold_shift_of_all_cells_V": {"mean": -1.34, "standard_error": 0.082, "cells": 127, "mean_from_the_stack_with_no_layer": -1.087}, "r2SCAN": {"vacuum_step_hafnia_less_silica_eV": -0.409, "slab_gap_eV": 3.98, "highest_filled_state_shares": {"O": 0.95, "Si": 0.0, "Hf": 0.03, "Na": 0.01, "Dy": 0.01}, "lowest_empty_state_shares": {"O": 0.66, "Si": 0.17, "Hf": 0.1, "Na": 0.05, "Dy": 0.02}, "threshold_shift_V": -1.084, "largest_force_left_eV_per_angstrom": 0.163, "dopants": {"Dy": {"effective_coordination_number": 4.62, "oxygen_bond_angstrom": 2.217, "share_of_its_oxygens_on_Si": 0.4, "share_of_its_oxygens_on_Hf": 0.6}, "Na": {"effective_coordination_number": 3.78, "oxygen_bond_angstrom": 2.33, "share_of_its_oxygens_on_Si": 0.5, "share_of_its_oxygens_on_Hf": 0.64}}, "Si_O_Si_bridges": 43, "oxygens_on_one_Si": 10, "O_O_bonds": 0}, "HSE06_on_that_structure": {"vacuum_step_hafnia_less_silica_eV": -0.53, "slab_gap_eV": 4.983}, "structure_from_the_learned_potentials": {"cell_angstrom": [10.5, 10.5, 29.0], "elements": "O Si Si O O Si Si O O Si O O Si O O O O O Si O O O O O O O O O Si O O Si O O O Si Si O O O Si O O O Si O O Si O O Si Si Si O Si O O O O Si O O Si Si Si O Si Si O O O O Hf Hf O Hf Hf O O O Hf Hf O O O O O O O O O O Hf O O O Hf Hf Hf O O O O O O Hf O Hf O O O O O O O O O Hf Hf Hf O O O Hf O O O Hf O O Hf Hf Hf O O Hf O O Hf O O Hf O Hf O O O O O O Na Na Dy Na Na Na Dy Na", "tags": "10001011111010010011000010101010111011110000100001011100011010100010011012111211221212221212222112122111222112121122222121111112121121222211112211111111111111", "positions_angstrom": [[10.233, 0.095, 10.181], [2.773, 7.508, 6.362], [5.548, 6.995, 7.166], [3.584, 1.217, 8.107], [2.387, 2.139, 10.251], [3.217, 6.475, 8.872], [10.204, 4.968, 10.903], [6.826, 2.26, 18.886], [3.72, 10.3, 10.366], [5.897, 8.789, 13.12], [7.64, 2.638, 9.45], [2.497, 7.604, 7.961], [7.108, 0.674, 18.765], [8.548, 8.969, 6.204], [0.393, 4.509, 6.94], [10.493, 9.076, 12.338], [6.854, 7.806, 7.678], [10.115, 5.268, 9.304], [3.664, 1.22, 9.737], [7.272, 7.922, 13.262], [9.142, 8.653, 8.774], [6.147, 5.694, 6.404], [2.276, 0.732, 5.974], [8.913, 0.657, 7.741], [0.815, 3.881, 11.406], [10.33, 0.14, 5.597], [0.774, 1.252, 12.223], [8.212, 4.478, 7.648], [10.241, 0.097, 11.815], [4.796, 1.503, 5.824], [8.824, 4.419, 11.529], [2.027, 4.667, 6.894], [2.194, 7.849, 12.432], [8.79, 0.447, 12.396], [5.007, 2.148, 10.118], [0.05, 9.358, 9.195], [6.075, 3.236, 9.645], [5.212, 9.206, 14.507], [6.239, 10.195, 12.312], [3.543, 5.716, 12.974], [6.69, 4.342, 7.105], [7.545, 0.778, 5.481], [4.416, 7.71, 6.21], [2.776, 3.269, 6.484], [7.35, 0.71, 11.739], [5.593, 3.934, 8.247], [2.401, 5.958, 5.926], [9.656, 5.201, 7.756], [9.346, 6.672, 7.145], [7.1, 2.278, 12.15], [8.824, 0.057, 6.209], [1.716, 2.472, 11.66], [0.804, 7.866, 11.623], [0.853, 8.236, 10.051], [1.202, 10.078, 6.302], [2.55, 5.073, 8.382], [4.798, 6.534, 8.526], [0.115, 6.349, 11.742], [3.201, 6.635, 10.461], [6.364, 1.635, 6.238], [6.286, 4.33, 10.84], [6.475, 1.238, 7.82], [7.36, 3.904, 12.001], [3.366, 1.736, 6.591], [7.773, 1.135, 8.803], [0.888, 9.844, 7.892], [3.536, 6.981, 12.034], [8.456, 7.984, 7.47], [6.737, 3.186, 5.993], [2.644, 2.881, 12.893], [7.436, 0.246, 10.133], [1.851, 8.677, 5.708], [4.588, 5.835, 19.173], [4.57, 2.176, 23.094], [7.046, 4.636, 13.404], [8.036, 3.862, 19.256], [2.389, 0.531, 17.997], [2.819, 1.027, 23.518], [2.863, 4.726, 19.895], [8.668, 0.484, 19.17], [2.817, 10.093, 21.99], [6.322, 10.091, 21.988], [2.862, 4.599, 15.376], [4.569, 3.428, 21.512], [4.567, 4.676, 17.627], [6.322, 8.719, 23.458], [9.82, 8.718, 23.47], [8.08, 8.68, 21.507], [4.151, 10.045, 17.637], [2.817, 6.28, 23.519], [9.636, 0.658, 16.25], [4.57, 0.704, 21.703], [9.817, 4.838, 21.994], [8.069, 5.956, 21.699], [6.32, 1.026, 23.517], [3.115, 7.344, 19.641], [0.12, 2.368, 16.469], [4.569, 7.426, 23.09], [1.242, 8.119, 19.37], [1.061, 8.68, 21.507], [8.072, 3.43, 21.51], [0.63, 1.636, 18.564], [2.735, 9.943, 19.847], [6.452, 6.739, 15.652], [1.068, 0.707, 21.701], [2.816, 4.839, 21.997], [4.568, 5.953, 21.704], [9.942, 5.416, 17.207], [6.296, 4.772, 19.895], [6.321, 3.468, 23.465], [4.848, 2.452, 15.553], [8.071, 0.707, 21.698], [1.051, 4.087, 17.494], [1.013, 9.452, 17.822], [1.068, 3.429, 21.514], [2.815, 8.719, 23.458], [6.319, 6.278, 23.517], [8.071, 2.174, 23.092], [6.319, 4.84, 21.994], [8.035, 7.549, 19.474], [4.57, 8.678, 21.507], [8.078, 8.416, 17.675], [0.546, 6.704, 18.208], [7.726, 6.322, 14.372], [6.092, 7.469, 19.781], [0.086, 3.545, 14.926], [9.784, 8.67, 19.676], [8.071, 7.426, 23.09], [2.082, 1.588, 16.246], [9.815, 3.466, 23.468], [1.353, 3.403, 19.357], [3.522, 3.272, 16.635], [1.066, 7.427, 23.091], [4.747, 7.485, 17.752], [9.816, 6.274, 23.519], [9.82, 10.088, 21.992], [9.819, 1.023, 23.519], [1.067, 5.955, 21.703], [4.496, 8.853, 19.297], [8.352, 5.815, 18.509], [6.146, 10.265, 19.769], [9.48, 9.905, 17.762], [2.819, 3.469, 23.47], [1.068, 2.173, 23.096], [9.405, 6.185, 15.447], [6.956, 0.197, 17.234], [9.948, 4.286, 19.874], [3.083, 2.346, 18.597], [4.874, 7.936, 12.128], [8.933, 3.518, 17.383], [4.25, 6.246, 15.848], [3.717, 0.741, 14.5], [1.591, 4.615, 13.767], [6.984, 2.22, 16.185], [4.684, 3.79, 13.58], [4.857, 2.233, 19.785], [6.019, 8.798, 16.507], [5.424, 9.042, 10.067]]}, "structure_after_r2SCAN": {"cell_angstrom": [10.5, 10.5, 29.0], "elements": "O Si Si O O Si Si O O Si O O Si O O O O O Si O O O O O O O O O Si O O Si O O O Si Si O O O Si O O O Si O O Si O O Si Si Si O Si O O O O Si O O Si Si Si O Si Si O O O O Hf Hf O Hf Hf O O O Hf Hf O O O O O O O O O O Hf O O O Hf Hf Hf O O O O O O Hf O Hf O O O O O O O O O Hf Hf Hf O O O Hf O O O Hf O O Hf Hf Hf O O Hf O O Hf O O Hf O Hf O O O O O O Na Na Dy Na Na Na Dy Na", "tags": "10001011111010010011000010101010111011110000100001011100011010100010011012111211221212221212222112122111222112121122222121111112121121222211112211111111111111", "positions_angstrom": [[10.248, 0.075, 10.2], [2.773, 7.508, 6.362], [5.548, 6.995, 7.166], [3.584, 1.217, 8.107], [2.401, 1.99, 10.266], [3.217, 6.475, 8.872], [10.202, 4.91, 10.88], [6.064, 2.504, 18.381], [3.871, 10.215, 10.269], [5.887, 8.794, 13.081], [7.644, 2.642, 9.433], [2.497, 7.604, 7.961], [6.569, 0.957, 18.419], [8.548, 8.969, 6.204], [0.393, 4.509, 6.94], [10.448, 8.979, 12.314], [6.854, 7.806, 7.678], [10.115, 5.268, 9.304], [3.715, 1.158, 9.726], [7.251, 7.92, 13.246], [9.142, 8.653, 8.774], [6.147, 5.694, 6.404], [2.276, 0.732, 5.974], [8.913, 0.657, 7.741], [0.719, 3.716, 11.27], [10.33, 0.14, 5.597], [0.859, 1.119, 12.26], [8.212, 4.478, 7.648], [10.26, 0.028, 11.84], [4.796, 1.503, 5.824], [8.79, 4.492, 11.514], [2.027, 4.667, 6.894], [2.232, 7.91, 12.362], [8.821, 0.434, 12.401], [5.012, 2.141, 10.117], [0.05, 9.358, 9.195], [6.076, 3.23, 9.645], [5.127, 9.18, 14.429], [6.263, 10.207, 12.308], [3.575, 5.8, 13.011], [6.69, 4.342, 7.105], [7.545, 0.778, 5.481], [4.416, 7.71, 6.21], [2.776, 3.269, 6.484], [7.386, 0.704, 11.747], [5.593, 3.934, 8.247], [2.401, 5.958, 5.926], [9.656, 5.201, 7.756], [9.346, 6.672, 7.145], [7.144, 2.277, 12.126], [8.824, 0.057, 6.209], [1.696, 2.39, 11.638], [0.828, 7.823, 11.591], [0.843, 8.2, 10.02], [1.202, 10.078, 6.302], [2.55, 5.073, 8.382], [4.798, 6.534, 8.526], [0.248, 6.252, 11.725], [3.193, 6.577, 10.463], [6.364, 1.635, 6.238], [6.28, 4.321, 10.839], [6.475, 1.238, 7.82], [7.359, 3.908, 12.006], [3.366, 1.736, 6.591], [7.773, 1.135, 8.803], [0.888, 9.844, 7.892], [3.57, 7.016, 12.007], [8.456, 7.984, 7.47], [6.737, 3.186, 5.993], [2.609, 2.952, 12.809], [7.469, 0.25, 10.134], [1.851, 8.677, 5.708], [4.221, 5.883, 18.951], [4.213, 2.206, 22.86], [7.006, 4.61, 13.406], [7.557, 3.838, 18.981], [2.046, 0.566, 17.697], [2.462, 1.058, 23.284], [2.474, 4.775, 19.648], [8.124, 1.243, 18.866], [2.459, 10.123, 21.756], [5.965, 10.122, 21.755], [2.562, 4.648, 15.319], [4.212, 3.459, 21.278], [4.272, 4.754, 17.428], [5.964, 8.749, 23.225], [9.462, 8.748, 23.236], [7.723, 8.711, 21.273], [3.809, 10.109, 17.381], [2.46, 6.31, 23.285], [9.293, 0.953, 16.009], [4.212, 0.734, 21.469], [9.46, 4.868, 21.761], [7.712, 5.987, 21.465], [5.963, 1.057, 23.283], [2.67, 7.476, 19.348], [-0.146, 2.604, 16.116], [4.212, 7.456, 22.857], [0.843, 8.384, 19.228], [0.704, 8.71, 21.273], [7.714, 3.461, 21.276], [0.22, 1.629, 18.283], [2.381, 10.075, 19.606], [6.307, 6.734, 15.595], [0.711, 0.738, 21.468], [2.459, 4.87, 21.763], [4.211, 5.984, 21.47], [9.517, 5.531, 17.33], [5.881, 4.836, 19.697], [5.964, 3.498, 23.231], [4.659, 2.547, 15.33], [7.714, 0.737, 21.465], [0.646, 4.244, 17.336], [0.633, 9.553, 17.559], [0.711, 3.459, 21.281], [2.458, 8.75, 23.225], [5.962, 6.309, 23.284], [7.714, 2.204, 22.858], [5.962, 4.871, 21.76], [7.873, 7.731, 19.268], [4.213, 8.709, 21.273], [7.964, 8.723, 17.576], [-0.391, 6.972, 18.648], [7.63, 6.316, 14.381], [5.889, 7.714, 19.436], [-0.125, 3.559, 14.448], [9.483, 9.427, 19.633], [7.714, 7.456, 22.856], [1.799, 1.718, 16.001], [9.458, 3.496, 23.234], [0.97, 3.42, 19.146], [3.337, 3.289, 16.462], [0.709, 7.458, 22.857], [4.376, 7.525, 17.535], [9.459, 6.305, 23.285], [9.462, 10.118, 21.758], [9.462, 1.053, 23.286], [0.71, 5.985, 21.469], [4.144, 8.916, 19.045], [7.793, 5.858, 18.368], [5.747, 10.484, 19.482], [9.195, 10.468, 17.73], [2.462, 3.499, 23.236], [0.711, 2.204, 22.863], [9.253, 6.27, 15.501], [6.624, 0.319, 16.947], [9.547, 4.296, 19.567], [2.678, 2.393, 18.37], [4.914, 7.951, 12.029], [8.554, 3.68, 17.078], [4.062, 6.281, 15.587], [3.685, 0.681, 14.475], [1.505, 4.685, 13.589], [6.852, 2.317, 15.834], [4.636, 3.806, 13.408], [4.351, 2.122, 19.653], [5.876, 8.776, 16.454], [5.606, 9.0, 10.021]]}, "notes_on_the_results": {"known_limit": "Where our DFT code holds a lanthanide's 4f shell in the core, it uses pslibrary's PAW files with an added f projector. That projector was set by agreement with VASP, so a repeat in VASP isn't wholly independent. "}, "run_times": ["melt and quench of 2 cells with the learned potential PET-MAD, 64 runs (158 atoms): 2,603 to 5,170 s each on 4 vCPUs (AMD EPYC, Intel Xeon).", "r²SCAN relaxation in our DFT code, 127 runs (158 atoms): 119 to 779 s each on 16 vCPUs (AMD EPYC, Intel Xeon).", "HSE06 single point in our DFT code, 4 runs (158 atoms): 431 to 1,361 s each on 16 vCPUs (AMD EPYC, Intel Xeon)."]}